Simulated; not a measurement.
{"formula": "RbAgZn2Cl6", "space_group": "C2/c", "property": "electric field gradients and quadrupole couplings", "method": {"name": "r²SCAN+rVV10", "program": "dft", "known_error": "In our tests on 74 crystals, 83 quadrupole couplings of various elements lay typically 10% from the measured ones, and within 25% four times in five, though small ones can be far off."}, "notes": ["The gradients are for atoms at rest. Vzz is the tensor's principal value of largest size. A coupling is the size of eQVzz/h, for the isotope's tabulated quadrupole moment Q (Stone, IAEA, INDC(NDS)-0833, 2021). A site's number counts its element's sites in the structure's order.", "The remaining notes are on the crystal's structure and ground state.", "r²SCAN+rVV10 puts Cu's and Ag's filled d levels too high, so such a compound's gap is typically 1 to 2 eV too narrow, and can close."], "caution": "Some of these results are doubtful; see the notes after them.", "structure": {"cell": {"a": 12.86, "b": 14.241, "c": 6.151, "beta": 97.16}, "sites": [["Rb", "4e", 0, 0.1073, 0.25], ["Ag", "4e", 0, 0.6904, 0.25], ["Zn", "8f", 0.1982, 0.4213, 0.237], ["Cl", "8f", 0.118, 0.2917, 0.0938], ["Cl", "8f", 0.1296, 0.0921, 0.7433], ["Cl", "8f", 0.1412, 0.4381, 0.5786]], "relaxed_in": "r²SCAN+rVV10", "starting_structure": "a calculated one from the Alexandria database"}, "values": {"sites": {"Rb": {"Vzz_1e21_V_per_m2": 2.08, "asymmetry": 0.67, "isotope": "87Rb", "quadrupole_coupling_size_MHz": 6.72, "highest_NQR_line_MHz": 3.6}, "Ag": {"Vzz_1e21_V_per_m2": -13.5, "asymmetry": 0.15}, "Zn": {"Vzz_1e21_V_per_m2": 3.89, "asymmetry": 0.8, "isotope": "67Zn", "quadrupole_coupling_size_MHz": 11.5, "highest_NQR_line_MHz": 3.14}, "Cl1": {"Vzz_1e21_V_per_m2": 11.6, "asymmetry": 0.98, "isotope": "35Cl", "quadrupole_coupling_size_MHz": 22.9, "highest_NQR_line_MHz": 13.1}, "Cl2": {"Vzz_1e21_V_per_m2": 11.5, "asymmetry": 0.14, "Vzz_axis": "towards a neighbouring Zn", "isotope": "35Cl", "quadrupole_coupling_size_MHz": 22.7, "highest_NQR_line_MHz": 11.4}, "Cl3": {"Vzz_1e21_V_per_m2": -11.1, "asymmetry": 0.51, "Vzz_axis": "at 90° to its shortest bond (to Zn)", "isotope": "35Cl", "quadrupole_coupling_size_MHz": 22.0, "highest_NQR_line_MHz": 11.4}}}, "ground_state": {"method": "r²SCAN+rVV10", "program": "dft", "energy_above_hull_meV_per_atom": 42, "magnetic_order": "none"}, "notes_on_the_results": {"notes": ["By Löwdin's projections, Cl1's p orbital along the axis of Vzz holds 1.78 electrons, and the two across it 1.94 each on average; Cl2's p orbital along the axis of Vzz holds 1.80 electrons, and the two across it 1.96 each on average; Cl3's p orbital along the axis of Vzz holds 1.98 electrons, and the two across it 1.84 each on average. These counts move charge from anions to cations, so they compare only between sites with like neighbours, and to about 0.03 electron. In our tests an imbalance of under 0.2 electron followed the gradient poorly.", "Where the asymmetry is near 1, Vzz's sign and axis say little."]}, "run_times": {"this_property": ["r²SCAN+rVV10 single point with electric field gradients (20 atoms, 72 k-points): 16 s on 16 vCPUs (Intel Xeon).", "r²SCAN+rVV10 single point (20 atoms, 72 k-points): 30 s on 16 vCPUs (Intel Xeon).", "Together these used 12 vCPU-minutes."]}}